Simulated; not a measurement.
{"formula": "TlCuNpS3", "space_group": "Cmcm", "property": "refractive index and optical absorption", "method": {"name": "r²SCAN by independent particles, moved to HSE06's gap, without excitons, local fields, phonons or spin–orbit coupling", "program": "dft", "known_error": "We have no test on magnets, and in our tests on 54 other crystals with direct gaps over 1.2 eV, it missed the refractive index measured below the gap by 3% on average."}, "notes": ["Spin–orbit coupling, which is left out, splits a partly filled f shell, and may change the gap and this spectrum markedly.", "The onsets share the error of HSE06's gap. We have no test on such magnets, and in our tests on four magnetic dioxides of actinides HSE06 missed the measured gap by 0.3 eV on average.", "Coordinates of k are in the reciprocal axes of the conventional cell.", "The remaining notes are on the crystal's structure and ground state.", "A partly filled 5f shell has several states in r²SCAN, and a calculation can end in one that is up to 0.1 eV per atom above the lowest, with another gap and another ranking of the magnetic orders.", "The ground state's moments on neptunium are the spins alone, without the orbital moments that spin–orbit coupling brings. The real moments on neptunium, and their order, may be quite different, or they may vanish.", "r²SCAN puts the filled 5f levels of neptunium too high and the empty ones too low, so the real gap may be much wider than r²SCAN's.", "r²SCAN can choose the wrong magnetic order, or give one to a crystal that really has none."], "caution": "Some of these results are doubtful; see the notes after them.", "structure": {"cell": {"a": 3.972, "b": 14.016, "c": 10.319}, "sites": [["Tl", "4c", 0, 0.2558, 0.25], ["Cu", "4c", 0, 0.5353, 0.25], ["Np", "4a", 0, 0, 0], ["S", "4c", 0, 0.9413, 0.25], ["S", "8f", 0, 0.3769, 0.5627]], "relaxed_in": "r²SCAN", "starting_structure": "a calculated one from the Open Quantum Materials Database"}, "values": {"refractive_index_at_long_wavelengths": 2.69, "electronic_permittivity": 7.26, "refractive_index_at_589_nm": 3.25, "refractive_index_at_589_nm_by_polarisation": {"along a": 3.51, "along b": 2.75, "along c": 3.44}, "birefringence_at_long_wavelengths": 0.298, "birefringence_at_589_nm": 0.756, "abbe_number": null, "onset_of_direct_absorption_at_1_per_μm_eV": 2.03, "onset_above_band_gap_eV": 0.35, "onset_of_direct_absorption_at_10_per_μm_eV": 2.31, "direct_absorption_at_589_nm_per_μm": 2.4, "efficiency_of_an_ideal_solar_cell_0.5_μm_thick_by_direct_absorption_percent": 17.7}, "ground_state": {"method": "r²SCAN", "program": "dft", "energy_above_hull_meV_per_atom": 0, "magnetic_order": "ferromagnetic", "kind_of_order_is_decided_in_this_method": false}, "notes_on_the_results": {"notes": ["Every transition is moved up by 1.03 eV, which makes the least direct gap 1.94 eV, as in HSE06. The band gap in HSE06 is 1.68 eV, and without phonons nothing is absorbed between the two.", "The transition across r²SCAN's least direct gap, at the zone-boundary point k = (0.5, 0.5, 0), is forbidden or nearly so: its Kane energy 2|p|²/m is under 0.01 eV. The first transition at that point whose mean Kane energy is 1 eV or more lies 1.74 eV higher.", "Some polarisation reaches 1 per μm at 2.01 eV, and at 2.12 eV all of them do, a spread of 0.11 eV. By axis, it is first reached at 2.02 eV along a, 2.01 eV along b and 2.12 eV along c.", "Up to 9 eV, the mean ε₂, smoothed by 0.1 eV, has peaks of 4.5 at 2.5 eV and 9.0 at 5.4 eV.", "Light of 589 nm lies above the direct gap, so the index there is the real part of a complex one, which we haven't tested and which can change fast with the wavelength. The mean index doesn't rise from 656 nm to 486, where it is 3.02 and 3.02, so it has no Abbe number.", "Sunlight (AM1.5G) offers 23.2 mA/cm² above the band gap of 1.68 eV, of which a film 500 nm thick on a mirror, with no reflection at its front, absorbs 14.1 by direct transitions. With only the radiative loss of a perfect absorber with that gap, a film's efficiency would be 17.7%. That is as uncertain as the absorption near the edge.", "The shift exceeds the gap that it corrects, so the strength of the absorption near the edge is uncertain. Where that absorption is strong, the index is uncertain too, even at long wavelengths. In a magnet one shift for all transitions is crude, and those within an ion's own shell, which colour many such crystals, are missing. With Tl and Np, spin–orbit coupling could lower the edge by anything from almost nothing to about 1.2 eV, and no value from this spectrum is corrected for that. If p, d or f levels of Tl and Np form a band edge, spin–orbit coupling mixes them, which can brighten a weak or forbidden transition, though not one that parity forbids, and can shrink the spread between polarisations. r²SCAN misplaces the f levels of Np, so the transitions from or to them are unreliable.", "The remaining notes are on the crystal's structure and ground state.", "The magnetic order is undecided, since the lowest states are too close to rank with confidence.", "The magnetic order is in doubt, since the runs that ranked the orders may have filled the orbitals differently."]}, "run_times": {"this_property": ["HSE06 single point with band energies, with its SCF unconverged, 2 runs (12 atoms, 24 k-points, bands at 4 k-points, spin-polarised): 89 s to 2.4 min each on 16 vCPUs (Intel Xeon).", "PBEsol+U single point, 2 runs (12 atoms, 10 k-points, spin-polarised): 17 to 51 s each on 4 vCPUs (Intel Xeon).", "PBEsol+U search for the lowest filling of the orbitals (12 atoms, 10 k-points, spin-polarised, light settings): 97 s on 4 vCPUs (Intel Xeon).", "HSE06 single point with band energies (12 atoms, 24 k-points, bands at 4 k-points, spin-polarised): 6.5 min on 16 vCPUs (Intel Xeon).", "r²SCAN single point with independent-particle optics, 2 runs (12 atoms, 144 k-points, spin-polarised): 5.6 min (1 k-point for the optics, 43 empty bands) and 9.7 min (78 empty bands, k·p interpolation between the k-points) on 16 vCPUs (Intel Xeon).", "Together these used 7.0 vCPU-hours."]}}